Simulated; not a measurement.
{"formula": "Pd6Zn2P", "space_group": "P-62m", "property": "electric field gradients and quadrupole couplings", "method": {"name": "r²SCAN", "program": "dft", "known_error": "In our tests on 74 crystals, 83 quadrupole couplings of various elements lay typically 10% from the measured ones, and within 25% four times in five, though small ones can be far off."}, "notes": ["The gradients are for atoms at rest. Vzz is the tensor's principal value of largest size. A coupling is the size of eQVzz/h, for the isotope's tabulated quadrupole moment Q (Stone, IAEA, INDC(NDS)-0833, 2021). A site's number counts its element's sites in the structure's order."], "caution": "Some of these results are doubtful; see the notes after them.", "structure": {"cell": {"a": 6.746, "c": 3.304}, "sites": [["Pd", "3f", 0.2488, 0, 0], ["Pd", "3g", 0.5973, 0, 0.5], ["Zn", "2c", "1/3", "2/3", 0], ["P", "1b", 0, 0, 0.5]], "relaxed_in": "r²SCAN", "starting_structure": "a calculated one from the Alexandria database"}, "values": {"sites": {"Pd1": {"Vzz_1e21_V_per_m2": null}, "Pd2": {"Vzz_1e21_V_per_m2": null}, "Zn": {"Vzz_1e21_V_per_m2": 2.84, "asymmetry": 0.0, "Vzz_axis": "along c", "isotope": "67Zn", "quadrupole_coupling_size_MHz": 8.38, "highest_NQR_line_MHz": 2.52}, "P": {"Vzz_1e21_V_per_m2": -1.06, "asymmetry": 0.0}}}, "ground_state": {"method": "r²SCAN", "program": "dft", "energy_above_hull_meV_per_atom": 56, "magnetic_order": "none"}, "notes_on_the_results": {"notes": ["In 10²¹ V/m², Vzz comes out as −4.15 (asymmetry 0.60) at Pd1 and +2.22 (asymmetry 0.29) at Pd2. That isn't given as a value, since it's what is left of large parts that cancel, on which our codes have disagreed.", "At P, a coarser mesh of k-points may change the gradient by up to a quarter, or by 0.04 × 10²¹ V/m² where it is small."]}, "run_times": {"this_property": ["r²SCAN single point with electric field gradients (9 atoms, 3,600 k-points): 32 s on 16 vCPUs (Intel Xeon).", "r²SCAN single point with electric field gradients (9 atoms, 1,900 k-points): 78 s on 4 vCPUs (Intel Xeon).", "Together these used 14 vCPU-minutes."]}}